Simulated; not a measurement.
{"formula": "Y4MgSe7", "space_group": "Cm", "property": "infrared spectrum", "method": {"name": "r²SCAN+rVV10, from the harmonic vibrations at Γ and the Born charges, with the response to a field in r²SCAN", "program": "dft", "known_error": "In our tests of r²SCAN on 200 measured infrared and Raman lines of 41 crystals, half of the frequencies were within 1.6% and nine in ten within 7%, soft ones worst, but no intensity was compared with a measurement."}, "notes": ["By symmetry, the optical modes are 22A′ + 11A″, seen in both Raman and infrared spectra.", "Only a few kinds of bond are examined in naming a mode's motion, so it may also stretch others.", "The lines are at their harmonic, transverse frequencies. Stability away from Γ wasn't calculated. Intensities are areas, averaged over directions and for a mole of the formula as it's written. A relative one has the largest as 100. Brackets give the direction of the field that is absorbed. Only the main shares of the kinetic energy are given."], "caution": "Some of these results are doubtful; see the notes after them.", "structure": {"cell": {"a": 13.087, "b": 3.947, "c": 11.987, "beta": 105.2}, "sites": [["Y", "2a", 0, 0, 0], ["Y", "2a", 0.1191, 0, 0.4373], ["Y", "2a", 0.3066, 0, 0.2003], ["Y", "2a", 0.693, 0, 0.7956], ["Mg", "2a", 0.8896, 0, 0.583], ["Se", "2a", 0.0361, 0, 0.7827], ["Se", "2a", 0.2728, 0, 0.6521], ["Se", "2a", 0.3386, 0, 0.9531], ["Se", "2a", 0.507, 0, 0.5177], ["Se", "2a", 0.6611, 0, 0.056], ["Se", "2a", 0.7492, 0, 0.3647], ["Se", "2a", 0.9657, 0, 0.2215]], "relaxed_in": "r²SCAN+rVV10", "starting_structure": "a calculated one from the Alexandria database"}, "values": {"infrared_active_lines": 33, "strongest_line_cm-1": 164, "its_intensity_km_per_mol": 697, "total_intensity_km_per_mol": 4627, "highest_polar_longitudinal_frequency_cm-1": 275, "lines": [{"frequency_cm-1": 18, "symmetry": "A′ (⊥ b)", "relative_intensity": 15, "raman_active": true, "kinetic_energy": "Se 70%, Y 29%"}, {"frequency_cm-1": 51, "symmetry": "A″ (∥ b)", "relative_intensity": 0, "raman_active": true, "kinetic_energy": "Se 53%, Y 44%"}, {"frequency_cm-1": 67, "symmetry": "A″ (∥ b)", "relative_intensity": 0, "raman_active": true, "kinetic_energy": "Se 52%, Y 48%"}, {"frequency_cm-1": 75, "symmetry": "A′ (⊥ b)", "relative_intensity": 0, "raman_active": true, "kinetic_energy": "Se 56%, Y 42%"}, {"frequency_cm-1": 77, "symmetry": "A′ (⊥ b)", "relative_intensity": 4, "raman_active": true, "kinetic_energy": "Se 74%, Y 25%"}, {"frequency_cm-1": 83, "symmetry": "A″ (∥ b)", "relative_intensity": 1, "raman_active": true, "kinetic_energy": "Y 58%, Se 42%"}, {"frequency_cm-1": 93, "symmetry": "A′ (⊥ b)", "relative_intensity": 7, "raman_active": true, "kinetic_energy": "Se 65%, Y 33%"}, {"frequency_cm-1": 103, "symmetry": "A′ (⊥ b)", "relative_intensity": 0, "raman_active": true, "kinetic_energy": "Se 59%, Y 40%"}, {"frequency_cm-1": 104, "symmetry": "A″ (∥ b)", "relative_intensity": 3, "raman_active": true, "kinetic_energy": "Se 75%, Y 17%"}, {"frequency_cm-1": 111, "symmetry": "A′ (⊥ b)", "relative_intensity": 3, "raman_active": true, "kinetic_energy": "Se 53%, Y 45%"}, {"frequency_cm-1": 119, "symmetry": "A′ (⊥ b)", "relative_intensity": 7, "raman_active": true, "kinetic_energy": "Se 78%, Y 20%"}, {"frequency_cm-1": 128, "symmetry": "A′ (⊥ b)", "relative_intensity": 3, "raman_active": true, "kinetic_energy": "Se 58%, Y 41%"}, {"frequency_cm-1": 133, "symmetry": "A″ (∥ b)", "relative_intensity": 0, "raman_active": true, "kinetic_energy": "Se 86%"}, {"frequency_cm-1": 134, "symmetry": "A′ (⊥ b)", "relative_intensity": 49, "raman_active": true, "kinetic_energy": "Y 50%, Se 50%", "motion": "stretches Y–Se"}, {"frequency_cm-1": 142, "symmetry": "A′ (⊥ b)", "relative_intensity": 12, "raman_active": true, "kinetic_energy": "Se 75%, Y 21%"}, {"frequency_cm-1": 147, "symmetry": "A″ (∥ b)", "relative_intensity": 0, "raman_active": true, "kinetic_energy": "Se 74%, Y 23%"}, {"frequency_cm-1": 151, "symmetry": "A″ (∥ b)", "relative_intensity": 33, "raman_active": true, "kinetic_energy": "Se 51%, Y 46%", "motion": "stretches Y–Se"}, {"frequency_cm-1": 154, "symmetry": "A″ (∥ b)", "relative_intensity": 0, "raman_active": true, "kinetic_energy": "Se 48%, Y 27%, Mg 25%"}, {"frequency_cm-1": 161, "symmetry": "A″ (∥ b)", "relative_intensity": 36, "raman_active": true, "kinetic_energy": "Se 62%, Y 37%", "motion": "stretches Y–Se"}, {"frequency_cm-1": 161, "symmetry": "A′ (⊥ b)", "relative_intensity": 31, "raman_active": true, "kinetic_energy": "Se 67%, Y 30%"}, {"frequency_cm-1": 164, "symmetry": "A″ (∥ b)", "relative_intensity": 100, "raman_active": true, "kinetic_energy": "Se 57%, Y 43%", "motion": "stretches Y–Se"}, {"frequency_cm-1": 167, "symmetry": "A′ (⊥ b)", "relative_intensity": 3, "raman_active": true, "kinetic_energy": "Se 87%"}, {"frequency_cm-1": 177, "symmetry": "A′ (⊥ b)", "relative_intensity": 77, "raman_active": true, "kinetic_energy": "Se 57%, Y 37%", "motion": "stretches Y–Se"}, {"frequency_cm-1": 182, "symmetry": "A′ (⊥ b)", "relative_intensity": 3, "raman_active": true, "kinetic_energy": "Se 61%, Y 39%", "motion": "stretches Y–Se"}, {"frequency_cm-1": 187, "symmetry": "A′ (⊥ b)", "relative_intensity": 27, "raman_active": true, "kinetic_energy": "Se 70%, Y 24%", "motion": "stretches Y–Se"}, {"frequency_cm-1": 192, "symmetry": "A″ (∥ b)", "relative_intensity": 77, "raman_active": true, "kinetic_energy": "Mg 49%, Se 42%", "motion": "stretches Mg–Se"}, {"frequency_cm-1": 193, "symmetry": "A′ (⊥ b)", "relative_intensity": 1, "raman_active": true, "kinetic_energy": "Se 60%, Y 36%", "motion": "stretches Y–Se"}, {"frequency_cm-1": 197, "symmetry": "A′ (⊥ b)", "relative_intensity": 50, "raman_active": true, "kinetic_energy": "Se 58%, Y 32%", "motion": "stretches Y–Se"}, {"frequency_cm-1": 202, "symmetry": "A′ (⊥ b)", "relative_intensity": 52, "raman_active": true, "kinetic_energy": "Y 52%, Se 43%", "motion": "stretches Y–Se"}, {"frequency_cm-1": 216, "symmetry": "A′ (⊥ b)", "relative_intensity": 17, "raman_active": true, "kinetic_energy": "Se 55%, Y 44%", "motion": "stretches Y–Se"}, {"frequency_cm-1": 226, "symmetry": "A′ (⊥ b)", "relative_intensity": 10, "raman_active": true, "kinetic_energy": "Se 49%, Y 44%", "motion": "stretches Y–Se"}, {"frequency_cm-1": 241, "symmetry": "A′ (⊥ b)", "relative_intensity": 19, "raman_active": true, "kinetic_energy": "Mg 61%, Se 21%, Y 19%", "motion": "stretches Mg–Se"}, {"frequency_cm-1": 250, "symmetry": "A′ (⊥ b)", "relative_intensity": 21, "raman_active": true, "kinetic_energy": "Mg 71%, Se 17%", "motion": "stretches Mg–Se"}]}, "ground_state": {"method": "r²SCAN+rVV10", "program": "dft", "energy_above_hull_meV_per_atom": 15, "magnetic_order": "none"}, "notes_on_the_results": {"notes": ["The Born charges, as means over directions and each element's atoms, are 3.89 for Y, 2.58 for Mg and −2.59 for Se. A line's dipole needn't follow from the mean Born charges, since their principal values run from 3.08 to 4.65 for Y and from −3.23 to −1.67 for Se.", "The polar mode at 18 cm⁻¹ is so soft that a small error in the forces would move it far.", "The lowest vibration at Γ, at 18 cm⁻¹, is too near zero to tell whether the crystal would distort.", "The remaining notes are on the crystal's structure and ground state.", "At its size, the gap in r²SCAN+rVV10 is typically 20 to 40% too narrow, by our tests, and can be under half the real one."]}, "run_times": {"this_property": ["r²SCAN+rVV10 finite-difference Γ-point phonons with their ground state, 2 runs (12 atoms): 4.5 min (80 k-points) and 22 min (400 k-points) on 16 vCPUs.", "r²SCAN DFPT permittivity and Born charges with their ground state (12 atoms, 80 k-points, further k-points of its own for the field's response): 57 s on 16 vCPUs (Intel Xeon).", "Together these used 7.2 vCPU-hours."]}}